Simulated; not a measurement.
{"formula": "ZrCl2", "space_group": "R3m", "property": "relaxed structure and ground state", "method": {"name": "r²SCANh", "program": "dft", "in_general": "The crystal is relaxed with density functional theory in a plane-wave PAW code, using r²SCANh, a hybrid of r²SCAN with a tenth of exact exchange, with spin. DFT starts from a learned potential's guess (PET-MAD or PET-OMat) where that lies near the starting structure, and from the starting structure too where the guess goes far. A few collinear magnetic orders are tried wherever a moment survives, and the relaxation keeps the starting symmetry unless such an order lowers it. All this is at 0 K, for perfectly ordered crystals, without zero-point energy, spin–orbit coupling, a Hubbard U or long-range dispersion forces. Here r²SCAN relaxes each crystal first and searches its magnetic orders. r²SCANh then relaxes it again on a coarser k-mesh, and its energy is corrected to the usual mesh by the change that r²SCAN shows between the two. That leaves an error of about 2 meV per atom in an insulator, and up to 20 in a metal. Where both functionals give a crystal no moments and a gap of over 0.15 eV, and r²SCAN shows that the coarser mesh displaces its structure, that is corrected in the same way."}, "structure": {"cell": {"a": 3.397, "c": 20.237}, "sites": [["Zr", "3a", 0, 0, 0], ["Cl", "3a", 0, 0, 0.2489], ["Cl", "3a", 0, 0, 0.4178]], "relaxed_in": "r²SCANh", "starting_structure": "a measured one from the Crystallography Open Database", "before_relaxation": {"space_group": "R3m", "cell": {"a": 3.382, "c": 19.38}, "sites": [["Zr", "3a", 0, 0, 0], ["Cl", "3a", 0, 0, 0.246], ["Cl", "3a", 0, 0, 0.421]]}}, "values": {"volume_Å3_per_atom": 22.47, "density_g_per_cm3": 3.99, "formation_energy_eV_per_atom": -1.983, "band_gap_eV": 1.5, "least_direct_gap_eV": 2.09, "magnetic_order": "none"}, "measured": ["Measured at an unlisted temperature: a = 3.382 Å and c = 19.380 Å (Vestnik Moskovskogo Universiteta, Khimiya 14, 67, 1973; COD 1530902). The relaxed volume is 5.3% larger. In the measured cell, the relaxed fractional coordinates put every atom within 0.06 Å of its measured place."], "notes_on_the_results": {"notes": ["Relaxed ZrCl₂: space group R3m, 3 atoms in the primitive cell, 22.47 Å³ per atom, 3.99 g/cm³", "Neighbours: Zr has 6 Cl at 2.60 Å and 6 Zr at 3.40 Å [ZrCl₆ trigonal prism]. Cl1 has 3 Zr at 2.60 Å. Cl2 has 3 Zr at 2.60 Å.", "The strongest bonds, judged by their lengths, form layers, and the shortest contact between those is Cl–Cl at 3.86 Å.", "Formation energy: −1.983 eV per atom, from ω-Zr (space group P6/mmm; r²SCANh puts this form 13 meV per atom lower than hcp Zr) and Cl₂ molecules.", "Magnetism: no moments. No lower state with moments came from a search in r²SCAN.", "r²SCAN had relaxed the crystal to 22.56 Å³ per atom.", "Band gap (r²SCANh): 1.50 eV, indirect, from a point near k = (0.34, 0.34, 0) to a point near k = (0.12, 0.12, 0). The least direct gap is 2.09 eV, at the zone-boundary point k = (0, 0, 1.5). On this structure r²SCAN's gap is 1.04 eV, and its least direct gap is 1.61 eV. Here k is in the reciprocal axes of the conventional cell."]}, "run_times": {"this_calculation": ["r²SCAN single point, 5 runs: from 1 s (3 atoms, 100 k-points, light settings) to 16 s (3 atoms, 196 k-points, spin-polarised) on 4 vCPUs (Intel Xeon), summing to 29 s.", "r²SCAN relaxation, 2 runs (3 atoms): 16 s (578 k-points, 4 steps) and 26 s (196 k-points, 7 steps) on 4 vCPUs (Intel Xeon).", "r²SCANh relaxation (3 atoms, 100 k-points, 4 steps): 22 s on 16 vCPUs (AMD EPYC).", "r²SCAN single point with band energies, 2 runs (3 atoms, 196 k-points): 4 s (bands at 26 k-points) and 9 s (bands at 90 k-points) on 4 vCPUs (Intel Xeon).", "r²SCANh single point with band energies (3 atoms, 256 k-points, bands at 3 k-points): 17 s on 16 vCPUs (AMD EPYC).", "Together these used 16 vCPU-minutes."]}}